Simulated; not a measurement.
{"formula": "Sb4O4(SO4)(OH)2", "space_group": "Pca2_1", "property": "point defect", "of": {"defect": "O vacancy", "site": ["O", "4a", 0.1165, 0.4905, 0.5859]}, "method": {"name": "DD-RSH-CAM supercell at one k-point, with the atoms held where r²SCAN left them after a search in PBEsol, and corrected for its size", "program": "VASP 6.6.1, with our DFT code for the band gap and the permittivities, and pydefect 0.10.1 for the correction", "known_error": "Seven anion vacancies' levels were 0.2 eV from measured ones on average."}, "notes": ["VASP then ran DD-RSH-CAM on seven of the defect's structures and on the perfect cell, with the atoms held. Those are the states that were stable in r²SCAN or might become so, and the hybrid hasn't tested any other charge. The valence-band top is the perfect cell's highest level, moved by r²SCAN's step from its k-point to the true top, and the gap of 5.9 eV is DD-RSH-CAM's by our DFT code. These values leave out spin–orbit coupling, which narrows the ground state's gap by 0.04 eV. DD-RSH-CAM's share of exact exchange falls from 100% at short range to 27% at long range, which is the inverse of the crystal's electronic permittivity, and is half way between at 0.4 Å.", "A charge more negative than −2 would be unusual for this defect, and isn't counted. Its last electrons may be trapped on the host's atoms beside it.", "Only the nearest neighbours are listed, so longer bonds may be left out.", "In our tests on nine oxides of Zn, Cd or main-group metals, DD-RSH-CAM's gap was always wider than the measured one, by 0.7 eV on average. So this gap may be too wide, and levels may lie nearer one edge or both than is given.", "The remaining notes are on the crystal's structure and ground state.", "The gap in r²SCAN is typically 20 to 30% too narrow, by our tests."], "caution": "Some of these results are doubtful; see the notes after them.", "structure": {"cell": {"a": 5.803, "b": 11.308, "c": 15.024}, "sites": [["Sb", "4a", 0.0209, 0.1382, 0], ["Sb", "4a", 0.0529, 0.3586, 0.4839], ["Sb", "4a", 0.1032, 0.4124, 0.1586], ["Sb", "4a", 0.1545, 0.0928, 0.3188], ["O", "4a", 0.0383, 0.2916, 0.7703], ["O", "4a", 0.0717, 0.0104, 0.8844], ["O", "4a", 0.1165, 0.4905, 0.5859], ["O", "4a", 0.1543, 0.8879, 0.2201], ["O", "4a", 0.1477, 0.7515, 0.8176], ["O", "4a", 0.1847, 0.294, 0.0668], ["O", "4a", 0.2044, 0.1922, 0.428], ["O", "4a", 0.2233, 0.0369, 0.0714], ["O", "4a", 0.2193, 0.4475, 0.9134], ["O", "4a", 0.2268, 0.698, 0.6635], ["H", "4a", 0.1382, -0.0154, 0.111], ["H", "4a", 0.1408, 0.3976, 0.8702], ["S", "4a", 0.1818, 0.7623, 0.244]], "relaxed_in": "r²SCAN", "starting_structure": "a measured one from the Crystallography Open Database"}, "values": {"host_band_gap_eV": 5.87, "stable_charges": [2, 0, -2], "further_charges_may_be_stable": true, "transition_levels": [{"charges": "+2/0", "above_valence_band_eV": 3.0, "below_conduction_band_eV": 2.87}, {"charges": "0/-2", "above_valence_band_eV": 3.72, "below_conduction_band_eV": 2.15}]}, "ground_state": {"method": "r²SCAN", "program": "our DFT code", "energy_above_hull_meV_per_atom": 0, "magnetic_order": "none"}, "notes_on_the_results": {"notes": ["Charges from +4 to −4 were calculated, in a supercell of 136 atoms whose images lie 11.6 Å apart. There, at one mean-value k-point, away from Γ, VASP relaxed 29 defect structures with PBEsol, and then, with r²SCAN, the best at each charge that the defect held. A relaxation stops, often at its first step in the second functional, once it is predicted to gain under 4 meV more in the first or 8 meV in the second, and that gain is counted. One that runs out of steps may have up to 50 meV left. The size correction (after Kumagai and Oba) uses a static permittivity of 13 to 26 by axis. Of three sites it is on the one that is lowest at a charge of +2, by 1.39 and 1.95 eV in PBEsol. Its other charges were started only there, and on another site its levels may differ. Of the ten sites that O has, only three were calculated.", "The study in r²SCAN has these doubts. At a charge of −4, but for the move of the conduction-band bottom to HSE06's, electrons are bound hardly more deeply than in the perfect crystal, if at all, and may lie on the host. So that charge isn't counted. A separate search, for the crystal's doping limits, found this defect lower, with a formation energy at the valence-band top of 4.63 eV at a charge of −1, 7.76 eV at −2, 11.69 eV at −3, 15.00 eV at −4 and 19.36 eV at −5, though perhaps on another site. So a stable charge or a level may be missing or wrong here. Whether a charge more negative than −2 is stable isn't known, since that turns on an energy that this method can't give. The hybrid ran only on its structures, so a level beside a charge of −4 isn't settled here either.", "As the Fermi level rises through the gap, the defect's charge seems to go from +2 to 0, then −2, then −4. (+2/0) lies 3.00 eV above the valence-band top and 2.87 eV below the conduction-band bottom. It takes more than one electron at once, but there the charge +1 lies 0.09 eV higher, so near that a negative U isn't shown. (0/−2) lies 3.72 eV above the valence-band top and 2.15 eV below the conduction-band bottom. It takes more than one electron at once (negative U), and there the charge −1 lies 0.48 eV higher. (−2/−4) isn't settled, and came out 4.12 eV above the valence-band top and 1.75 eV below the conduction-band bottom. It takes more than one electron at once (negative U), and there the charge −3 lies 0.21 eV higher.", "Counting from the valence-band top, the study from r²SCAN's energies, in HSE06's gap of 4.6 eV, has (+2/0) at 2.16 eV; (0/−2) at 3.04 eV; (−2/−4) at 3.55 eV. That puts (+2/0) 2.49 eV, (0/−2) 1.60 eV and (−2/−4) 1.10 eV below HSE06's conduction-band bottom. Not all of that study's levels are settled.", "At a charge of +2, its 3 nearest Sb (at first 2.01 to 2.17 Å away) move by up to 0.5 Å outwards, and one O and one Sb have formed a bond of 2.15 Å. At a charge of 0, its 3 nearest Sb (at first 2.01 to 2.17 Å away) move by up to 0.4 Å inwards. At a charge of −2, its 3 nearest Sb (at first 2.01 to 2.17 Å away) move by up to 0.1 Å outwards and 0.4 Å inwards, and 3 atoms have between them formed 1 O–Sb bond of 2.31 Å and 1 Sb–Sb bond of 2.94 Å. At a charge of −4, one O atom nearby moves 1.8 Å, and then has 1 S at 1.49 Å, while one other O atom moves 1.4 Å away from the site, and 7 atoms have between them formed 3 O–Sb bonds of 2.22 to 2.46 Å and 1 Sb–Sb bond of 2.78 Å.", "At a charge of −4, DD-RSH-CAM leaves a force of 2.0 eV/Å, net of any in the perfect cell, on an atom, so that state might gain up to some tenths of an eV by relaxing."]}, "run_times": {"this_property": ["Our DFT code, r²SCAN DFPT permittivity and Born charges with their ground state (68 atoms, 8 k-points, further k-points of its own for the field's response): 3.0 min on 16 vCPUs (Intel Xeon).", "Our DFT code, RPA@r²SCAN dielectric matrix at one q-point with its ground state (68 atoms, 2 k-points, 4,112 empty bands, 100 eV screening cutoff): 21 min on 16 vCPUs (Intel Xeon).", "Our DFT code, DD-RSH-CAM single point (68 atoms, 6 k-points): 4.5 min on 32 vCPUs (AMD EPYC).", "Our DFT code, HSE06 single point (68 atoms, 6 k-points): 3.9 min on 32 vCPUs (AMD EPYC).", "Our DFT code, r²SCAN single point with band energies (68 atoms, 30 k-points, bands at 4 k-points): 46 s on 16 vCPUs (AMD EPYC).", "Our DFT code, r²SCAN DFPT Γ-point phonons, permittivity and Born charges with their ground state (68 atoms, 8 k-points, further k-points of its own for the field's response): 6.5 min on 16 vCPUs (AMD EPYC).", "pydefect, finite-size charge corrections, 39 runs: 2 to 4 s each on 4 vCPUs, summing to 1.7 min.", "Its runs, timed or not, include those on the perfect crystal, and the semilocal search for the defect's structures."]}}